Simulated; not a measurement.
{"formula": "Mg2Si", "space_group": "Fm-3m", "property": "phonon-limited carrier mobility", "of": {"carriers": "electrons"}, "method": {"name": "Iterated Boltzmann equation with all phonons and electron–phonon matrix elements in PBEsol at the structure given, dipoles and quadrupoles included, on bands that our own script fitted to HSE06's, without spin–orbit coupling", "program": "ABINIT 10.8.3, and our DFT code for HSE06's bands", "known_error": "It leaves out defects, dopants, polarons and two-phonon scattering, and our tests, in which ten mobilities came out 0.7 to 3.2 times those measured, had no crystal with so narrow a gap."}, "caution": "Some of these results are doubtful; see the notes after them.", "structure": {"cell": {"a": 6.338}, "sites": [["Mg", "8c", 0.25, 0.25, 0.25], ["Si", "4a", 0, 0, 0]], "relaxed_in": "r²SCAN", "starting_structure": "a measured one from the Crystallography Open Database"}, "values": {"drift_mobility_300K_cm2_per_V_s": 650, "weighted_mobility_300K_cm2_per_V_s": 290, "diffusion_coefficient_300K_cm2_per_s": 17, "momentum_relaxation_time_300K_fs": 100, "acoustic_branches_share_of_resistance_to_nearest_5_percent": 5, "conductivity_mass_300K_in_electron_masses": 0.28, "density_of_states_mass_of_all_valleys_300K_in_electron_masses": 0.59, "effective_density_of_states_300K_1e19_per_cm3": 1.1, "modelled_seebeck_coefficient_at_1e18_per_cm3_300K_microvolt_per_K": -370, "modelled_highest_power_factor_300K_microwatt_per_cm_K2": 29, "electronic_permittivity": 14.0, "static_permittivity": 21.8, "highest_phonon_energy_meV": 43}, "measured": ["The measured static permittivity is 20, at 300 K (quoted from Madelung, Semiconductors: Data Handbook, 2004).", "The measured electronic permittivity is 13.3, at 300 K (quoted from Madelung, Semiconductors: Data Handbook, 2004).", "A static permittivity can change greatly with temperature where a phonon is soft."], "ground_state": {"method": "r²SCAN", "program": "our DFT code", "energy_above_hull_meV_per_atom": 0, "magnetic_order": "none"}, "notes_on_the_results": {"notes": ["The power factor isn't converged with the carriers' mesh of wavevectors.", "The electrons lie in three valleys at X.", "The permittivities are PBEsol's, with its gap widened by 0.44 eV, as much as HSE06 widens it between PBEsol's edges. 1/ε∞ − 1/ε₀, together with the polar phonons' energy, sets how strongly those of long wavelength scatter. At shorter wavelengths the scattering keeps more of PBEsol's own screening.", "The Seebeck coefficient and the power factor are from a model with these carriers alone, in which the conductivity is a power of the energy, fitted to the Boltzmann equation's solution. The power factor is the highest within the doping that the model covers, at about 10¹⁹ per cm³. The model leaves out scattering by dopants, screening by their carriers, and phonon drag. In our tests on 19 samples of seven crystals, within the doping that it covers, it gave 0.3 to 1.4 times the measured Seebeck coefficients, and typically 0.8 times. It gave 1.2 to 6 times four measured power factors. With a third as many wavevectors the power factor is 26% higher, so it isn't converged and is probably too high.", "With PBEsol's own bands (conductivity mass 0.3 mₑ) and electronic permittivity (15.9), the mobility would be about the same. With a third as many wavevectors for the carriers, the mobility is 8% higher.", "The remaining notes are on the crystal's structure and ground state.", "In r²SCAN, a gap as narrow as this crystal's is often half the real one, or less."]}, "run_times": {"this_property": ["ABINIT, PBEsol search for band valleys with its ground state (3 atoms): 45 s on 32 vCPUs (AMD EPYC).", "ABINIT, PBEsol DFPT electron–phonon coupling with its ground state and iterative Boltzmann mobilities (3 atoms, 4×4×4 q-mesh, k-meshes up to 56×56×56 near the band edge): 6.0 min on 60 vCPUs (Intel Xeon)."]}}